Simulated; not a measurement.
{"formula": "Hf2Zr3P2Te4", "space_group": "R-3m", "property": "surface energy and work function", "of": {"face": "(0 0 0 1)", "termination": "Te, with Hf at 1.86 Å beneath it as cut"}, "method": {"name": "r²SCAN+rVV10 on a slab", "program": "dft", "known_error": "In our r²SCAN tests, work functions were 0.2 eV too low on average and up to 0.7 (37 faces of 16 crystals), and five elements' mean surface energies within 21% of measurement; compounds' are untested."}, "notes": ["The surface stress is rough: in our test on one face of a metal, it went from 0.8 to 1.9 N/m with the mesh and the thickness.", "Layers, chains or molecules can stay where the learned potential left them, with forces under the limit, so the outer atoms' moves are unsure.", "The cut breaks no bond between nearest neighbours.", "The slab is bare and stoichiometric. A learned potential (PET-OMat) chose its cut and starting positions, from which r²SCAN+rVV10 relaxed it. A reconstruction may have been missed, and no other thickness was tried.", "The values leave out spin–orbit coupling."], "values": {"surface_energy_J_per_m2": 0.18, "cleavage_energy_meV_per_A2": 22.9, "work_function_eV": 5.19, "tensile_surface_stress_averaged_over_directions_N_per_m": 0.1, "outer_atoms_move_out_from_slab_middle_A": {"Te": 0.0}}, "structure": {"cell": {"a": 3.8, "c": 61.509}, "sites": [["Hf", "6c", 0, 0, 0.4424], ["Zr", "3a", 0, 0, 0], ["Zr", "6c", 0, 0, 0.0641], ["P", "6c", 0, 0, 0.2467], ["Te", "6c", 0, 0, 0.1394], ["Te", "6c", 0, 0, 0.3644]], "relaxed_in": "r²SCAN+rVV10", "starting_structure": "a calculated one, made by putting other elements into a structure from the Materials Project or the Crystallography Open Database and relaxing it with the learned potential PET-OMat", "slab": {"atoms": 11, "thickness_A": 20.5, "surface_cell": {"a": 3.8, "b": 3.8, "gamma": 120.0}}}, "ground_state": {"method": "r²SCAN+rVV10", "program": "dft", "energy_above_hull_meV_per_atom": 19, "magnetic_order": "none"}, "run_times": {"this_property": ["The learned potential PET-OMat, first guess at the structure, which DFT may not use (11 atoms): 10 s on 4 vCPUs (AMD EPYC).", "The learned potential PET-OMat, screening and relaxations of candidate slabs (at most 112 atoms, 15 faces): 4.2 min on 16 vCPUs (Intel Xeon).", "r²SCAN+rVV10 relaxation in a fixed cell (11 atoms, 100 k-points, cell with vacuum, 5 steps): 20 s on 16 vCPUs (Intel Xeon).", "r²SCAN+rVV10 single point, 2 runs (11 atoms): 10 s (225 k-points, cell with vacuum) and 61 s (900 k-points) on 16 vCPUs (Intel Xeon).", "Together these used 93 vCPU-minutes."]}}